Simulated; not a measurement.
{"material": "amorphous P₁₁Se₆₂S₂₇", "nominal_atomic_percent": {"P": 11.0, "S": 27.0, "Se": 62.0}, "how_its_cells_were_made": "A learned potential (a NEP) cooled 6 melts of about 100 atoms (starting temperature 1200 K) at 0.7 K/ps, under 0.3 GPa, and another, PET-MAD, annealed them. VASP, in r²SCAN+rVV10 without spin, then relaxed each glass's atoms and volume at 0 K. The melts were cooled under a load, which was chosen to bring six trial glasses near their measured densities. So fast a quench leaves more disorder than a real glass has, and the composition may really crystallise or unmix.", "cell": "Number 4 of 6. One cell's values scatter about the glass's.", "atoms_in_the_cell": {"P": 12, "S": 27, "Se": 63}, "structure": {"method": "A learned potential's quench, last relaxed in r²SCAN+rVV10 by our DFT code.", "cubic_cell_side_angstrom": 14.402, "positions_angstrom": {"P": [[6.88, 13.1, 9.58], [6.97, 7.12, 1.6], [2.55, 7.58, 0.87], [10.11, 5.65, 11.02], [0.76, 0.07, 12.34], [1.55, 10.94, 4.9], [10.57, 9.36, 1.52], [1.05, 6.51, 12.99], [11.04, 12.56, 7.65], [13.53, 4.24, 7.38], [7.45, 1.46, 11.13], [13.68, 12.05, 8.82]], "S": [[11.09, 8.32, 3.32], [2.93, 13.08, 0.28], [13.75, 2.15, 7.06], [11.42, 4.01, 10.68], [0.09, 1.67, 11.5], [6.43, 13.97, 11.41], [6.94, 8.91, 2.37], [11.25, 8.99, 10.73], [13.16, 12.37, 6.88], [7.24, 1.99, 13.16], [5.05, 1.47, 8.66], [11.82, 12.4, 9.69], [0.82, 8.26, 14.15], [0.75, 13.49, 9.12], [6.19, 13.39, 1.48], [5.29, 6.16, 1.07], [0.68, 5.69, 3.44], [3.56, 3.24, 2.56], [2.82, 9.87, 3.57], [2.04, 10.91, 6.79], [4.29, 12.03, 13.53], [3.46, 0.37, 8.04], [13.92, 5.54, 12.37], [2.27, 5.59, 0.03], [11.78, 8.22, 0.13], [5.05, 4.58, 10.2], [8.05, 5.95, 3.01]], "Se": [[12.01, 11.22, 1.71], [12.33, 0.35, 0.02], [4.97, 8.09, 8.92], [8.33, 5.28, 9.54], [6.35, 1.16, 2.17], [1.83, 5.85, 9.53], [8.62, 13.3, 5.34], [5.62, 6.66, 5.55], [2.72, 1.2, 6.11], [6.96, 0.45, 8.1], [8.01, 3.98, 1.99], [1.83, 1.95, 2.67], [8.85, 1.0, 4.23], [6.36, 12.76, 5.82], [8.44, 2.73, 5.72], [9.24, 5.79, 7.46], [13.75, 13.11, 13.53], [1.78, 12.9, 10.96], [7.43, 4.2, 12.8], [4.33, 11.34, 2.89], [14.03, 10.19, 2.15], [3.37, 10.23, 12.63], [9.7, 0.74, 11.02], [13.21, 4.33, 3.74], [10.18, 9.92, 4.59], [7.4, 10.4, 12.95], [8.27, 12.78, 1.69], [4.89, 2.49, 0.92], [5.17, 11.7, 9.3], [2.48, 7.2, 11.31], [7.6, 8.16, 12.45], [10.65, 0.39, 7.35], [0.02, 9.98, 9.36], [10.7, 2.53, 12.15], [4.05, 7.84, 6.73], [12.25, 5.17, 5.7], [13.17, 1.27, 1.97], [9.67, 11.17, 13.05], [0.16, 3.04, 1.28], [8.55, 7.05, 14.3], [1.32, 4.49, 6.63], [9.14, 13.25, 13.91], [6.56, 9.74, 8.83], [5.29, 4.5, 6.63], [14.05, 9.77, 4.48], [8.72, 12.04, 9.47], [11.4, 4.63, 0.22], [6.04, 10.87, 4.49], [3.01, 3.85, 10.11], [9.29, 8.19, 7.59], [6.08, 2.99, 5.12], [3.31, 13.95, 4.55], [11.43, 7.02, 9.74], [2.52, 0.6, 13.66], [12.46, 6.48, 1.3], [1.04, 6.5, 5.42], [1.25, 12.99, 3.94], [8.33, 8.86, 5.55], [12.39, 1.34, 8.61], [5.33, 5.1, 12.41], [4.29, 8.48, 13.99], [10.28, 3.4, 1.88], [13.25, 9.57, 11.39]]}}, "density": {"method": "The volume that VASP's r²SCAN+rVV10 gave after the learned potential's quench.", "known_error": "It was about 4% under the measured density in 32 chalcogenide glasses and films.", "g_per_cm3": 3.45}, "thermal_conductivity": {"method": "Calculated by the harmonic theory of Allen and Feldman, in r²SCAN+rVV10 without spin, by our plane-wave PAW DFT code. That relaxed the cell's atoms again at its volume, to 0.003 eV/Å, and found its force constants by perturbation theory, at 300 eV and Γ. They were interpolated to 4×4×4 wavevectors, with the long-ranged forces of the Born charges. A mode's diffusivity sums its couplings to the others by the heat flux, and we gave that sum's delta function a Gaussian's standard deviation of 0.44 meV, which is four spacings of the lower half of the modes. The modes have Bose–Einstein statistics, and the structure is frozen at every temperature. Anharmonicity, the long free paths of sound waves, any electrons' heat and a film's interfaces are left out.", "known_error": "It usually reads low, and it failed its check on changes. For about 35 chalcogenide glasses and films at room temperature, it gave a median of about 0.75 of the measured value, and 0.6 to 1.15 for eight in ten. Most bulk selenides read about 0.7, as did Ge₂Sb₂Te₅, the best-measured film, while one laboratory's films and two Te-rich glasses mostly read high. It followed the changes among bulk Ge–Ga–Se glasses, but among like tellurides it did worse than assuming none. Other temperatures are unchecked, and many such glasses soften or crystallise below 600 K.", "cautions": ["Some of these results are doubtful; see the notes after them."], "at_300_k_w_per_m_k": 0.132, "along_x_y_and_z_at_300_k_w_per_m_k": [0.124, 0.152, 0.119], "by_temperature_w_per_m_k": {"100 K": 0.122, "150 K": 0.127, "200 K": 0.13, "250 K": 0.131, "300 K": 0.132, "400 K": 0.132, "500 K": 0.133, "600 K": 0.133}, "notes_on_the_results": {"cautions": ["In this cell, some interpolated modes away from Γ are imaginary, and are left out."]}}, "dielectric_response": {"method": "Perturbation theory in r²SCAN+rVV10 by our DFT code, on one shifted k-point, with the ions' part from the harmonic modes at Γ. One soft mode can dominate that part in a cell.", "known_error": "These weren't checked against measurements, and defect levels in a quenched cell's gap can inflate them. In 99 chalcogenide cells the electronic constant was a median 6% above that of a method in VASP, and the static one 9%.", "electronic_dielectric_constant": 6.34, "static_dielectric_constant": 8.31, "mean_born_charges_e": {"P": 1.97, "S": -0.77, "Se": -0.04}}, "run_times": ["r²SCAN+rVV10 relaxation, perturbation theory with a field and Allen–Feldman sums in our DFT code (102 atoms): 884 s on 16 vCPUs (AMD EPYC)."]}